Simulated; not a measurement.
{"formula": "CuBrCl3", "space_group": "P-1", "property": "Bader charges", "method": {"name": "r²SCAN+rVV10, with Bader's analysis of the density", "program": "our DFT code", "known_error": "In our tests on over 100 crystals, our DFT code's and VASP's mean charges of an element differed by 0.01 e in the median, and by about 0.3 e at most, in perchlorates, where our DFT code's match a calculation with all the electrons."}, "notes": ["Sites are numbered by element in the order of the structure's list, and are given only where an element's atoms differ by 0.05 e or more.", "A Bader charge is not an oxidation state: in a salt it's usually smaller, and in an alloy it also counts how the atoms share the space.", "Our own script averages the atoms' charges, and gives any maximum of the density on a bond between two like atoms of a non-metal or metalloid to those atoms.", "Electrons between the atoms, as in an electride, count as an atom's unless the density has a maximum there."], "caution": "The crystal's structure or ground state is in some doubt; see the notes after the results.", "structure": {"cell": {"a": 6.003, "b": 5.589, "c": 8.342, "alpha": 62.68, "beta": 90.79, "gamma": 79.1}, "sites": [["Cu", "2i", 0.2435, 0.4263, 0.1196], ["Br", "2i", 0.0753, 0.8747, 0.4239], ["Cl", "2i", 0.1033, 0.3187, 0.9193], ["Cl", "2i", 0.3577, 0.5248, 0.3225], ["Cl", "2i", 0.4309, 0.8473, 0.8324]], "relaxed_in": "r²SCAN+rVV10", "starting_structure": "a calculated one from the Alexandria database"}, "values": {"mean_charges_e": {"Cu": 1.0, "Br": 0.06, "Cl": -0.36}, "charges_of_unlike_sites_e": {"Cl1": -0.35, "Cl2": -0.32, "Cl3": -0.4}, "mean_basin_volumes_Å3": {"Cu": 10.8, "Br": 30.2, "Cl": 26.8}}, "ground_state": {"method": "r²SCAN+rVV10", "program": "our DFT code", "energy_above_hull_meV_per_atom": 75, "magnetic_order": "none"}, "notes_on_the_results": {"notes": ["The remaining notes are on the crystal's structure and ground state.", "The ground state's bands, in r²SCAN+rVV10, touch or overlap only slightly, and that functional can close a real gap."]}, "run_times": {"this_property": ["Our DFT code, r²SCAN+rVV10 single point with Bader charges (10 atoms, 378 k-points): 12 s on 16 vCPUs (AMD EPYC)."]}}